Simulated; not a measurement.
{"formula": "K2ZnBr4", "space_group": "P2_1", "property": "relaxed structure and formation energy", "method": {"name": "r²SCAN+rVV10", "program": "dft", "known_error": "On compounds with a large volume per atom in our tests, it missed measured formation enthalpies by 0.06 eV per atom and volumes by 1.7% on average. Its competing phases and elements may have used one too. Put on one zero, their energies agreed within 0.13 meV per atom in nine of ten, but about one magnetic run in fifty ended in another state."}, "notes": ["The hull is built from a list of measured and predicted phases of these elements, in the same method. Most of those were relaxed by a learned potential and then loosely by DFT, which in a few left the potential's cell as it was.", "A label such as K1 counts that element's sites, in the structure's order.", "The formation energy is relative to bcc K, hcp Zn and solid Br₂.", "The gap of a halide in r²SCAN+rVV10 is typically 25 to 35% too narrow, by our tests."], "values": {"formation_energy_eV_per_atom": -1.598, "energy_above_hull_meV_per_atom": 0, "cohesive_energy_eV_per_atom": 2.95, "band_gap_eV": 4.34, "gap_is_direct": true, "least_direct_gap_eV": 4.34, "density_g_per_cm3": 3.43, "volume_Å3_per_atom": 32.05, "magnetic_order": "none", "dimensions_of_bonding": 3, "is_polar": true, "nearest_neighbours_Å": {"Zn–Br": 2.4, "K–Br": 3.25}, "neighbours": {"K1 and K2": "7 Br at 3.25 to 3.52 Å [more Br from 4.20 Å]", "Zn": "4 Br (2 at 2.40, 1 at 2.41 and 1 at 2.42 Å) [ZnBr₄ tetrahedron, angles 102 to 114°]", "Br1 and Br2": "1 Zn at 2.40 to 2.42 Å and 4 K at 3.29 to 3.38 Å", "Br3 and Br4": "1 Zn at 2.40 to 2.41 Å and 3 K at 3.25 to 3.52 Å"}, "shortest_distances_of_other_pairs_Å": {"K–Zn": 3.77}, "lowest_mixture_of_other_formulas": [{"formula": "K3ZnBr5", "space_group": "I4/mcm", "share_of_atoms": 0.857, "formation_energy_eV_per_atom": -1.675, "structure_is_by_analogy": true}, {"formula": "ZnBr2", "space_group": "I4_1/acd", "share_of_atoms": 0.143, "formation_energy_eV_per_atom": -1.011, "structure_is_from": "the Materials Project"}], "energy_above_that_mixture_meV_per_atom": -18}, "measured": ["Measured at 144 K: a = 7.204 Å, b = 7.413 Å, c = 9.028 Å and β = 108.67° (Fábry et al., Acta Crystallographica C, 1993; COD 2001702). The relaxed volume is 1.8% smaller. In the measured cell, the relaxed fractional coordinates put every atom within 0.15 Å of its measured place.", "Measured: volume 32.63 Å³/atom (144 K, diffraction)."], "structure": {"cell": {"a": 7.167, "b": 7.399, "c": 8.934, "beta": 108.71}, "sites": [["K", "2a", 0.2124, 0, 0.05], ["K", "2a", 0.2704, -0.0021, 0.571], ["Zn", "2a", 0.2189, 0.5308, 0.7961], ["Br", "2a", 0.0181, 0.2634, 0.7427], ["Br", "2a", 0.0241, 0.2702, 0.2703], ["Br", "2a", 0.4006, 0.5582, 0.073], ["Br", "2a", 0.419, 0.5506, 0.6272]], "relaxed_in": "r²SCAN+rVV10", "before_relaxation": {"source": "a measured one from the Crystallography Open Database", "space_group": "P2_1", "cell": {"a": 7.204, "b": 7.413, "c": 9.028, "beta": 108.67}, "sites": [["K", "2a", 0.2087, 0, 0.0467], ["K", "2a", 0.2748, 0, 0.5726], ["Zn", "2a", 0.2196, 0.5123, 0.795], ["Br", "2a", 0.0071, 0.2532, 0.7382], ["Br", "2a", 0.0093, 0.2596, 0.2681], ["Br", "2a", 0.3971, 0.5241, 0.0693], ["Br", "2a", 0.4231, 0.5206, 0.6324]]}}, "notes_on_the_results": {"notes": ["DFT reaches this structure both by itself and after a learned potential has taken the relaxation's first steps. No distortion of lower symmetry was looked for, except any that an order of spins or orbitals brings, so the crystal may be unstable against one.", "Another structure of this formula, a measured one (COD 2001701) in space group P2_1/m, lies 1 meV per atom above the crystal, which counts as a tie, and has nearly the same volume.", "The relaxed crystal is itself among the listed phases, one from the Materials Project, and the Materials Project or the COD lists a sample in its space group.", "No moments survive from a start with parallel spins.", "The band gap is direct, at Γ."]}, "run_times": {"relaxation_and_ground_state": ["The learned potential PET-MAD, first guess at the structure, which DFT may not use (14 atoms): 12 s on 4 vCPUs (AMD EPYC).", "r²SCAN+rVV10 single point, 2 runs (14 atoms, 24 k-points, spin-polarised): 23 s each on 4 vCPUs (AMD EPYC).", "r²SCAN+rVV10 single point (14 atoms, 90 k-points): 15 s on 16 vCPUs (AMD EPYC).", "r²SCAN+rVV10 relaxation, 2 runs (14 atoms, 5 steps): 11 s (24 k-points) and 13 s (18 k-points) on 16 vCPUs (AMD EPYC).", "r²SCAN+rVV10 single point with band energies (14 atoms, 24 k-points, bands at 73 k-points): 18 s on 16 vCPUs (AMD EPYC).", "r²SCAN+rVV10 single point with band energies (14 atoms, 24 k-points, bands at 5 k-points): 27 s on 4 vCPUs (Intel Xeon).", "Together these used 21 vCPU-minutes."]}}